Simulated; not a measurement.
{"formula": "InGa2", "space_group": "Imma", "property": "optical response and colour of a metal", "method": {"name": "r²SCAN", "program": "dft", "known_error": "In our tests on 21 metals, its reflectance near 633 nm missed the measured one by 4 percentage points in the median, but by 19 to 28 in copper, TiN and AuAl₂, and in an earlier test by 38 in VN."}, "notes": ["The spectrum is that of independent particles, without local fields or spin–orbit coupling. The free electrons' damping isn't calculated, but taken as 0.1 eV. The transitions between bands are smeared by 0.1 eV, and their lifetimes, which would smooth peaks and dips, are left out.", "A reflectance is a flat surface's at normal incidence, and the colour is that of its mirror reflection in daylight. They and ε are means over polarisations. The film is free-standing and has that mean ε, and the sunlight is AM1.5G. The sphere is far smaller than the wavelength, and a value for a range is a mean over photon energy.", "The lowest plasmon is taken as the first energy at which ε₁ rises through zero with an ε₂ under 2, or under 5 if that zero is sharp. The strongest peak of energy loss can lie far higher. Over 8 eV ε₁ often grazes zero, so the plasmon can be many eV wide, and another zero could have counted. Its energy hasn't been tested against measurement."], "values": {"unscreened_plasma_energy_of_free_electrons_eV": 8.11, "least_unscreened_plasma_energy_over_polarisations_eV": 7.9, "polarisation_of_plasmon_and_onset": "none, as they are those of the mean ε", "lowest_plasmon_eV": 12.6, "interband_onset_eV": null, "reflectance_percent": {"450 nm": 86, "550 nm": 86, "633 nm": 86, "650 nm": 86}, "permittivity_at_633_nm": {"ε1": -43, "ε2": 28}, "interband_ε2": {"0.5 eV": 154, "0.75 eV": 123, "1 eV": 90, "1.25 eV": 71, "1.5 eV": 49, "2 eV": 26, "3 eV": 8.0, "5 eV": 1.9}, "plasmonic_quality_−ε1/ε2_at_633_nm": 1.5, "colour_CIELAB": {"L*": 94, "a*": 0, "b*": 0, "C*": 0}, "sunlight_absorbed_by_an_opaque_piece_percent": 14, "daylight_through_a_10_nm_film_percent": 10, "width_of_hyperbolic_range_eV": 0.0, "absorption_of_a_small_sphere_in_water_um2_per_um3": {"400 to 700 nm": 4.3, "700 to 1350 nm": 1.3}, "mean_interband_ε2_from_800_to_2500_nm": 95}, "structure": {"cell": {"a": 4.101, "b": 7.87, "c": 7.857}, "sites": [["In", "4e", 0, 0.25, 0.086], ["Ga", "8h", 0, 0.0732, 0.648]], "relaxed_in": "r²SCAN", "starting_structure": "a calculated one from the Alexandria database"}, "ground_state": {"method": "r²SCAN", "program": "dft", "energy_above_hull_meV_per_atom": 60, "magnetic_order": "none"}, "notes_on_the_results": {"notes": ["The free electrons' plasma energy is 8.11 eV (8.2 along a, 8.2 along b and 7.9 along c). With the transitions between bands, the lowest plasmon lies at 12.60 eV, where the mean ε₁ rises through zero and ε₂, with the free electrons' part, is 0.11.", "The mean ε₂ of the transitions between bands is already over 1 at 0.3 eV, the lowest energy that is looked at, so no onset is given. A clear window, in which it stays under 1 just above the plasmon, is looked for only where the plasmon lies under 5 eV.", "At 633 nm, depending on the polarisation, it reflects 84% along a, 88% along b and 85% along c, a contrast of 4 points.", "The absorption of a small sphere of it in water has no strong, clear peak between 0.5 and 5 eV, but rises to 57 μm² per μm³ by 5 eV. The sphere's plasmon needs ε₁ near −3.5 and a small ε₂."]}, "run_times": {"this_property": ["r²SCAN single point with independent-particle optics (6 atoms, 540 k-points, 270-point k-mesh for the optics, 79 bands, k·p interpolation between the k-points): 62 s on 4 vCPUs (AMD EPYC)."]}}